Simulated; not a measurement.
{"formula": "Sc4ZrO", "space_group": "C2/c", "property": "surface energy and work function", "of": {"face": "(1 0 0)", "terminations": ["Sc, with Zr at 1.39 Å beneath it as cut", "Sc, with O at 0.66 Å beneath it as cut"]}, "method": {"name": "r²SCAN on a slab", "program": "dft", "known_error": "In our r²SCAN tests on four faces of Fe and Ni, work functions were 0.25 to 1.0 eV too low, and Fe's mean surface energy matched measurement; other magnets' are untested."}, "notes": ["Those differ slightly, which adds to the error of any difference between the runs, and can by itself fail a check.", "The slab was started in the crystal's magnetic order, and no other was tried at the face.", "The surface stress is rough: in our test on one face of a metal, it went from 0.8 to 1.9 N/m with the mesh and the thickness.", "The cut breaks 29.0 Sc–Sc (3.17 to 3.45 Å), 11.6 Sc–Zr (3.22 to 3.32 Å) and 5.8 Sc–O (2.27 Å) bonds per nm², for the two new faces together.", "The slab's two sides differ, so its energy and stress are their means, and any pair of numbers is in the order of the terminations.", "The slab is bare and stoichiometric. A learned potential (PET-OMat) chose its cut and starting positions, from which r²SCAN relaxed it, with its middle held. A reconstruction may have been missed, and no other thickness was tried."], "caution": "The crystal's structure or ground state is in some doubt; see the notes after the results.", "values": {"mean_surface_energy_J_per_m2": 1.43, "work_function_eV": [3.33, 2.94], "mean_tensile_surface_stress_averaged_over_directions_N_per_m": 1.2, "outer_atoms_move_out_from_slab_middle_A": [{"Sc": -0.15}, {"Sc": -0.18}]}, "structure": {"cell": {"a": 14.348, "b": 5.662, "c": 6.083, "beta": 105.02}, "sites": [["Sc", "8f", 0.1001, 0.0929, 0.9423], ["Sc", "8f", 0.2025, 0.4362, 0.6631], ["Zr", "4e", 0, 0.4018, 0.25], ["O", "4c", 0.25, 0.25, 0]], "relaxed_in": "r²SCAN", "starting_structure": "a calculated one from the Alexandria database", "slab": {"atoms": 24, "thickness_A": 13.9, "surface_cell": {"a": 5.66, "b": 6.08, "gamma": 90.0}}}, "ground_state": {"method": "r²SCAN", "program": "dft", "energy_above_hull_meV_per_atom": 25, "magnetic_order": "antiferromagnetic", "kind_of_order_is_decided_in_this_method": false}, "notes_on_the_results": {"notes": ["Another cut of this face gives 1.41 J/m², as the mean of its two sides.", "Another cut of this face gives 1.38 J/m².", "The remaining notes are on the crystal's structure and ground state.", "The magnetic order is undecided, since the lowest states are too close to rank with confidence. DFT often gives a metal weak moments that the real one lacks, so this one's may not be real."]}, "run_times": {"this_property": ["The learned potential PET-OMat, first guess at the structure, which DFT may not use (24 atoms): 9 s on 4 vCPUs (AMD EPYC).", "The learned potential PET-OMat, screening and relaxations of candidate slabs, 4 runs (at most 96 atoms): from 66 s (1 face) to 6.3 min (14 faces) on 16 vCPUs (AMD EPYC), summing to 11 min.", "r²SCAN relaxation in a fixed cell (96 atoms, 14 k-points, spin-polarised, cell with vacuum, 8 steps): 31 min on 32 vCPUs (AMD EPYC).", "r²SCAN relaxation in a fixed cell, 6 runs (spin-polarised, cell with vacuum): from 2.2 min (24 atoms, 42 k-points, 6 steps) to 22 min (48 atoms, 25 k-points, 8 steps) on 16 vCPUs (AMD EPYC), summing to 64 min.", "r²SCAN single point (96 atoms, 30 k-points, spin-polarised, cell with vacuum): 22 min on 32 vCPUs (AMD EPYC).", "r²SCAN single point (24 atoms, 90 k-points, spin-polarised, cell with vacuum): 21 min on 4 vCPUs (Intel Xeon Platinum 8259CL).", "r²SCAN single point, 7 runs (spin-polarised): from 5.3 min (48 atoms, 245 k-points) to 23 min (48 atoms, 40 k-points, cell with vacuum) on 16 vCPUs (AMD EPYC), summing to 76 min.", "r²SCAN single point (24 atoms, 600 k-points, spin-polarised): 3.3 h on 16 vCPUs (AMD EPYC).", "r²SCAN single point, 2 runs (spin-polarised): 14 s (48 atoms, 225 k-points) and 30 s (24 atoms, 600 k-points) on one H100 GPU.", "r²SCAN single point (24 atoms, 450 k-points, spin-polarised): 4.4 min on 16 vCPUs (AMD EPYC).", "Together these used 124 vCPU-hours and 44 s of an H100.", "These runs were for 7 cuts of its faces together."]}}